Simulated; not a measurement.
{"formula": "Ba3In2P4", "space_group": "C2/c", "property": "point defect", "of": {"defect": "Sn on In's site"}, "method": {"name": "HSE06 supercell at one k-point, with the atoms held where r²SCAN+rVV10 left them after a search in PBEsol, and corrected for its size", "program": "VASP 6.6.1, with our DFT code for the band gap and the permittivities, and pydefect 0.10.1 for the correction"}, "notes": ["Charges from +1 to −3 were calculated, in a supercell of 54 atoms whose images lie 10.9 Å apart. There, at one mean-value k-point, away from Γ, VASP relaxed 19 defect structures with PBEsol, and then, with r²SCAN+rVV10, the best at each charge that the defect held. A relaxation stops, often at its first step in the second functional, once it is predicted to gain under 4 meV more in the first or 8 meV in the second, and that gain is counted. One that runs out of steps may have up to 50 meV left. The size correction (after Kumagai and Oba) uses a static permittivity of 16 to 21 by axis.", "VASP then ran HSE06 on six of the defect's structures and on the perfect cell, with the atoms held. Those are the states that were stable in r²SCAN or might become so, and the hybrid hasn't tested any other charge. The valence-band top is the perfect cell's highest level, moved by r²SCAN's step from its k-point to the true top, and the gap of 1.8 eV is HSE06's by our DFT code.", "Only the nearest neighbours are listed, so longer bonds may be left out.", "The remaining notes are on the crystal's structure and ground state.", "The gap in r²SCAN+rVV10 is typically 20 to 30% too narrow, by our tests."], "caution": "Some of these results are doubtful; see the notes after them.", "values": {"host_band_gap_eV": 1.82, "stable_charges": [1, -1, -2], "further_charges_may_be_stable": true, "transition_levels": [{"charges": "+1/-1", "above_valence_band_eV": 1.44, "below_conduction_band_eV": 0.38}, {"charges": "-1/-2", "above_valence_band_eV": 1.58, "below_conduction_band_eV": 0.24}]}, "structure": {"cell": {"a": 14.012, "b": 10.871, "c": 7.07, "beta": 90.14}, "sites": [["Ba", "4e", 0, 0.0989, 0.25], ["Ba", "8f", 0.1225, 0.3705, 0.5438], ["In", "8f", 0.2037, 0.1224, 0.9158], ["P", "8f", 0.1162, 0.3253, 0.027], ["P", "8f", 0.1581, 0.0854, 0.568]], "relaxed_in": "r²SCAN+rVV10", "starting_structure": "a calculated one from the Materials Project"}, "ground_state": {"method": "r²SCAN+rVV10", "program": "our DFT code", "energy_above_hull_meV_per_atom": 0, "magnetic_order": "none"}, "notes_on_the_results": {"notes": ["As the Fermi level rises through the gap, the defect's charge goes from +1 to −1, then −2. (+1/−1) lies 1.44 eV above the valence-band top and 0.38 eV below the conduction-band bottom. It takes more than one electron at once, but there the charge 0 lies 0.05 eV higher, so near that a negative U isn't shown. (−1/−2) lies 1.58 eV above the valence-band top and 0.24 eV below the conduction-band bottom.", "Counting from the valence-band top, the study from r²SCAN+rVV10's energies, in the same gap, has (+1/0) at 1.34 eV; (0/−1) at 1.39 eV; (−1/−2) at 1.48 eV. That study's energy at a charge of 0 isn't plain r²SCAN's, whose self-interaction tends to spread a carrier. The trapped electron's energy is taken from its orbital, as calculated in the same structure without that carrier. Not all of that study's levels are settled.", "At a charge of +1, it has 4 P at 2.52 to 2.57 Å, where In had 4 P at 2.57 to 2.64 Å. At a charge of −1, it has 3 P at 2.58 to 2.64 Å, where In had 4 P at 2.57 to 2.64 Å (of which 1 P is now 3.17 Å away). At a charge of −2, with one unpaired electron and 51% of the atoms' spin on one In, one Sn and one P, it has 3 P at 2.55 to 2.65 Å and 1 In at 2.96 Å, where In had 4 P at 2.57 to 2.64 Å (of which 1 P is now 3.88 Å away), and lies 0.6 Å off the site, and 2 P atoms have moved 1.0 to 1.1 Å off their sites.", "With self-interaction taken out, the study in r²SCAN traps an electron 0.48 eV from the conduction-band bottom, at a charge of 0. Methods can differ by half an eV or more on such a carrier, even on one structure.", "That near the conduction-band bottom, and at so high a charge, (−1/−2) may not lie in the gap at all, given the error of the correction for the cell's size.", "The remaining notes are on the crystal's structure and ground state.", "Learned potentials relaxed some other structures of this formula and put them higher, and DFT didn't calculate them, so one may still be lower."], "on_the_method": {"known_error": "Twenty donors' levels were 0.13 eV from measured ones on average, but the eight deeper than 0.1 eV were 0.3 off and the worst 1.2."}}, "run_times": {"this_property": ["Our DFT code, r²SCAN single point (18 atoms, 24 k-points): 9 s on 4 vCPUs (AMD EPYC).", "Our DFT code, r²SCAN single point (18 atoms, 90 k-points): 9 s on 16 vCPUs (AMD EPYC).", "Our DFT code, r²SCAN single point with band energies, 3 runs (18 atoms, 24 k-points): from 9 s (bands at 15 k-points) to 17 s (bands at 58 k-points) on 16 vCPUs (AMD EPYC), summing to 36 s.", "Our DFT code, HSE06 single point with band energies (18 atoms, 30 k-points, bands at 3 k-points): 4.6 min on 32 vCPUs (AMD EPYC).", "Our DFT code, r²SCAN single point with band energies (18 atoms, 36 k-points, bands at 4 k-points): 23 s on 4 vCPUs (AMD EPYC).", "Our DFT code, r²SCAN DFPT Γ-point phonons, permittivity and Born charges with their ground state (18 atoms, 30 k-points, further k-points of its own for the field's response): 2.4 min on 16 vCPUs (AMD EPYC).", "pydefect, finite-size charge corrections, 30 runs: 2 to 4 s each on 4 vCPUs, summing to 79 s.", "Its runs, timed or not, include those on the perfect crystal, and the semilocal search for the defect's structures."]}}